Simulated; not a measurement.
{"formula": "NbB2", "space_group": "P6/mmm", "property": "barrier to an atom's migration", "of": {"atom": "B", "mechanism": "vacancy", "path": "the easiest"}, "method": {"name": "r²SCAN in a supercell, on paths from nudged elastic bands in the learned potential PET-MAD", "program": "The DFT code, with UPET 0.3.1 and ASE 3.30 for the paths"}, "notes": ["The barrier is the least energy, above the lowest form of one isolated vacancy, at which the hops that were found join into an endless path. The energy to make the vacancy, its binding to other defects, and zero-point motion are left out.", "The supercell has 54 atoms and repeats every 8.5 Å, with the crystal's lattice held. The vacancy is neutral, since the crystal is a metal.", "The potential's own values and the size corrections come from structures that the learned potential PET-MAD relaxed and DFT didn't. The potential was trained on r²SCAN.", "Each energy has its own size correction, for the strain between the defect and its periodic copies, which the potential finds in a cell of 324 atoms.", "Fixed settings of the search for hops, unless a run says otherwise: BFGS relaxes the defect's forms to 0.015 eV/Å or for 150 steps, whichever comes first. A band starts with 5 to 9 images between its ends, and has springs of 1 eV/Å² and the improved tangent. FIRE moves it to 0.3 eV/Å or for 25 steps, and then, with its top image climbing and looser limits for the others, to 0.04 eV/Å or for 80 steps. A band that passes a resting place is split there. A top image that hasn't settled is then moved on its own, by BFGS. A hop is given up if its ends relax to other places, if over 0.12 eV/Å is left on its top image, or if an atom jumps over 2.2 Å between images. In a larger cell BFGS relaxes each form and saddle to 0.01 eV/Å or for 110 steps, with a saddle kept from moving along its band. Any band still running 120 minutes into the search is stopped, and so is any relaxation at 180 minutes.", "Fixed settings of DFT's correction of a hop: it takes up to 10 quasi-Newton steps, which start from the potential's force constants and move no atom over 0.2 Å. They end once the next is predicted to change the energy by under 0.02 eV, or 0.06 after the last that is allowed, and that change is added. A saddle whose first forces reach 0.15 eV/Å (rms) is also tested by a step off it, if any step is left."], "caution": "Some of these results are doubtful; see the notes after them.", "structure": {"cell": {"a": 3.103, "c": 3.322}, "sites": [["Nb", "1a", 0, 0, 0], ["B", "2d", "1/3", "2/3", 0.5]], "relaxed_in": "r²SCAN", "starting_structure": "a calculated one from the Materials Project"}, "values": {"barrier_eV": 1.47, "path_crosses_the_crystal": "in the ab plane", "hops_calculated_in_DFT": [{"between": "two B sites", "length_Å": 1.79, "direction": "along ⟨1 −1 0⟩", "saddle_above_the_lowest_form_eV": 1.47}], "neighbours_of_the_moving_atom": {"at_the_limiting_saddle": "4 Nb at 2.28 Å and 4 B at 2.37 Å", "nearest_other_atom_there": "Nb at 3.14 Å", "nearest_Nb_there_had_they_not_moved": "2.27 Å", "nearest_Nb_when_it_is_on_its_lattice_site": "6 at 2.44 Å"}, "size_correction_in_the_barrier_eV": 0.0, "by_the_learned_potential_alone": {"barrier_eV": 1.66, "energies_along_the_limiting_hop_without_size_correction_eV": [0.0, 0.38, 1.19, 1.66, 1.27, 0.42, 0.0], "limiting_hop_bows_by_Å": 0.0}}, "ground_state": {"method": "r²SCAN", "program": "dft", "energy_above_hull_meV_per_atom": 2, "magnetic_order": "none"}, "notes_on_the_results": {"notes": ["On the potential's vacancy and saddle, r²SCAN found forces of 0.12 eV/Å (rms). Relaxing them in r²SCAN moved atoms by up to 0.04 Å. That took 1 step for the vacancy and 1 step for the saddle.", "No barrier is given for all three directions, since the search in the learned potential found no path in all three directions among the hops of up to 6.0 Å that it screened. It dropped 3 of those, for lying over about 5 eV halfway or for sliding to another resting place. Longer hops weren't tried.", "In the supercell the potential has 1.66 eV for the saddle that limits its own easiest path, and on the same structures, with no atom moved, a second potential, PET-OMat, has 1.35 eV.", "The search follows a limited number of forms and hops, and can miss a lower path. Of 5 candidate hops, 1 was followed to a saddle."]}, "run_times": {"this_property": ["The learned potential PET-MAD, relaxations and nudged elastic bands for a vacancy's hops (53 atoms, at least 1 path, minima and saddles relaxed again with 323 atoms): 71 s on 16 vCPUs (AMD EPYC).", "The learned potential PET-MAD, finite-difference Hessian to precondition DFT's steps, 2 runs (53 atoms): 32 to 37 s each on 4 vCPUs (Intel Xeon).", "r²SCAN single point, 4 runs (53 atoms, 5×5×5 k-mesh): 19 to 23 s each on 16 vCPUs (AMD EPYC), summing to 85 s.", "Together these used 46 vCPU-minutes."]}}